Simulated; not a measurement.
{"formula": "Ga8As7P", "space_group": "F-43m", "property": "surface energy and band edges", "of": {"face": "(1 1 1)", "terminations": ["4 Ga, with As3P at 0.80 Å beneath it as cut", "4 As, with 4 Ga at 0.83 Å beneath it as cut"]}, "method": {"name": "r²SCAN on a slab", "program": "dft"}, "notes": ["The cut breaks 7.3 Ga–As (2.44 to 2.46 Å) bonds per nm², for the two new faces together.", "The slab's two sides differ, so its energy and stress are their means, and any pair of numbers is in the order of the terminations.", "The slab is bare and stoichiometric. A learned potential (PET-OMat) chose its cut.", "The remaining notes are on the crystal's structure and ground state.", "The gap in r²SCAN is typically 20 to 30% too narrow, by our tests."], "caution": "Some of these results are doubtful; see the notes after them.", "structure": {"cell": {"a": 11.278}, "sites": [["Ga", "16e", 0.1251, 0.1251, 0.1251], ["Ga", "16e", 0.6227, 0.6227, 0.6227], ["As", "4a", 0, 0, 0], ["As", "24g", -0.0001, 0.25, 0.25], ["P", "4b", 0.5, 0.5, 0.5]], "relaxed_in": "r²SCAN", "starting_structure": "an ordered model of a disordered alloy, made by putting other elements into a structure from the Materials Project or the Crystallography Open Database and relaxing it with the learned potential PET-OMat", "slab": {"atoms": 48, "thickness_A": 19.5, "surface_cell": {"a": 7.97, "b": 7.97, "gamma": 120.0}}}, "values": {"mean_surface_energy_J_per_m2": null, "ionisation_energy_eV": null, "electron_affinity_eV": null}, "ground_state": {"method": "r²SCAN", "program": "dft", "energy_above_hull_meV_per_atom": 3, "magnetic_order": "none"}, "notes_on_the_results": {"notes": ["As cut, the slab has an electric field inside, from a polar cut or from charge that passes between its sides, and it wasn't relaxed. Another termination of this face needn't have one. Such a field tilts a slab's levels, and makes its energy depend on its thickness. So its figures are unreliable, and none is given as a value."], "on_the_method": {"known_error": "None applies, since it gives no value."}}, "run_times": {"this_property": ["The learned potential PET-OMat, first guess at the structure, which DFT may not use (16 atoms): 8 s on 4 vCPUs (AMD EPYC).", "The learned potential PET-OMat, screening and relaxations of candidate slabs, 4 runs (at most 128 atoms): from 94 s (1 face) to 2.9 min (7 faces) on 16 vCPUs (AMD EPYC), summing to 7.9 min.", "r²SCAN single point, 17 runs: from 13 s (32 atoms, 9 k-points, cell with vacuum) to 6.0 min (96 atoms, 28 k-points, cell with vacuum) on 16 vCPUs (AMD EPYC), summing to 26 min.", "r²SCAN single point, 7 runs: from 23 s (16 atoms, 36 k-points) to 2.9 min (16 atoms, 490 k-points) on 4 vCPUs (AMD EPYC), summing to 6.7 min.", "r²SCAN relaxation in a fixed cell, 4 runs (cell with vacuum): from 24 s (32 atoms, 9 k-points, 4 steps) to 1.7 min (80 atoms, 6 k-points, 5 steps) on 16 vCPUs (AMD EPYC), summing to 3.4 min.", "r²SCAN single point with band energies, 2 runs (cell with vacuum): 71 s (48 atoms, 9 k-points, bands at 16 k-points) and 2.9 min (80 atoms, 6 k-points, bands at 14 k-points) on 16 vCPUs (AMD EPYC).", "r²SCAN single point with band energies, 2 runs (16 atoms, bands at 1 k-point): 10 s (3×3×3 k-mesh) and 13 s (4×4×4 k-mesh) on 4 vCPUs (AMD EPYC).", "HSE06 single point (16 atoms, 4×4×4 k-mesh): 37 s on 16 vCPUs (AMD EPYC).", "HSE06 single point, 2 runs (4 k-points, cell with vacuum): 9.0 min (32 atoms) and 33 min (48 atoms) on 16 vCPUs (AMD EPYC).", "Together these used 23 vCPU-hours.", "These runs were for 6 cuts of its faces together."]}}